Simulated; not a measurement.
{"formula": "NH4H2PO4", "space_group": "P2_12_12_1", "property": "spin–orbit splittings at the band edges", "method": {"name": "r²SCAN with spin–orbit coupling", "program": "dft", "known_error": "In our tests on 11 semiconductors with no atom heavier than tellurium, r²SCAN's split-off energies were typically 5% under the measured ones (in Carrier and Wei, arXiv:cond-mat/0403409), while its gaps are usually too narrow, and its spin splittings have had only one test against measurement (Sakano et al., arXiv:1205.3005)."}, "notes": ["The bands, and so the gap, were made self-consistent with spin–orbit coupling, with no atom moved.", "Coordinates of k are in the reciprocal axes of the conventional cell.", "The remaining notes are on the crystal's structure and ground state.", "A real form can lie above another if it is made at high pressure or temperature. DFT can also misrank two forms, as r²SCAN puts rutile above anatase, and hcp Co above bcc.", "In a crystal of molecules, the gap in r²SCAN+rVV10 was typically 35 to 45% narrower than by G₀W₀ in our tests."], "caution": "The crystal's structure or ground state is in some doubt; see the notes after the results.", "values": {"r²SCAN_gap_without_the_coupling_eV": 5.99, "r²SCAN_gap_with_the_coupling_eV": 5.99, "valence_top_at": "near k = (0.5, 0, 0.33)", "conduction_bottom_at": "Γ", "valence_spin_splitting_meV": 0, "conduction_spin_splitting_meV": 0, "conduction_spin_splitting_coefficient_α_eV_Å": "under 0.05"}, "measured": ["Measured on NH4H2PO4 (I-42d): optical gap 6.8 eV (approximate one-photon absorption edge)."], "structure": {"cell": {"a": 6.929, "b": 7.76, "c": 8.605}, "sites": [["N", "4a", 0.1549, 0.2426, 0.1722], ["H", "4a", 0.0276, 0.2962, 0.2152], ["H", "4a", 0.0636, 0.4506, 0.8462], ["H", "4a", 0.1617, 0.2681, 0.0553], ["H", "4a", 0.1594, 0.1101, 0.1902], ["H", "4a", 0.1828, 0.6447, 0.008], ["H", "4a", 0.2292, 0.7025, 0.7278], ["P", "4a", 0.1533, 0.2286, 0.6943], ["O", "4a", 0.0295, 0.6418, 0.8661], ["O", "4a", 0.0992, 0.3233, 0.8508], ["O", "4a", 0.1826, 0.8928, 0.2237], ["O", "4a", 0.2123, 0.3817, 0.5837]], "relaxed_in": "r²SCAN+rVV10", "starting_structure": "a calculated one from the Materials Project"}, "ground_state": {"method": "r²SCAN+rVV10", "program": "dft", "energy_above_hull_meV_per_atom": 15, "magnetic_order": "none"}, "notes_on_the_results": {"notes": ["Without the coupling, neither edge is a threefold level that lies clear of the other bands, so no split-off energy is given.", "Spins at the valence edge: the band's two branches lie within 1 meV of each other. At the zone-boundary point k = (0.5, 0, 0.5) the level is fourfold, or nearly, so no one linear coefficient describes it.", "Spins at the conduction edge: the band's two branches lie within 1 meV of each other. Near Γ they have no splitting that is linear in k, or one with a coefficient under 0.05 eV Å.", "The remaining notes are on the crystal's structure and ground state.", "The crystal lies 15 meV per atom above another structure of this formula, one from the Materials Project in space group Fdd2."]}, "run_times": {"this_property": ["r²SCAN single point (48 atoms, 24 k-points): 22 s on 4 vCPUs (Intel Xeon).", "r²SCAN single point (48 atoms, 96 k-points): 17 s on 16 vCPUs (Intel Xeon).", "r²SCAN single point with band energies, 2 runs (48 atoms, 24 k-points): 12 s (bands at 18 k-points) and 36 s (bands at 58 k-points) on 16 vCPUs (Intel Xeon).", "r²SCAN+SOC single point with band energies (48 atoms, 24 k-points, with a search for the band edges over many further k-points): 2.0 min on 16 vCPUs (Intel Xeon).", "Together these used 51 vCPU-minutes."]}}